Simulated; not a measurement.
{"formula": "Si2TeSe3", "space_group": "Cm", "property": "second-order optical susceptibility", "method": {"name": "r²SCAN perturbation theory to third order, for the electrons at low frequency with the ions held, on the structure from r²SCAN+rVV10", "program": "The DFT code, with our own scripts for the figures over directions", "known_error": "In our tests on CdTe, ZnGeP₂, GaAs and ZnO, whose gaps in r²SCAN are under 1.5 eV, the largest entries were 1.2, 1.2, 1.35 and 3.2 times those measured with infrared light (ZnO's by Zu et al., arXiv:2304.14532), and a smaller entry was far rougher."}, "notes": ["The response has local fields but no excitons, and keeps r²SCAN's own gap, which is about 1.6 eV on its k-mesh, though a mesh can miss the band edges.", "d is half of χ⁽²⁾, in Voigt's notation with x along a, y along b and z normal to both. Symmetry, and Kleinman's at low frequency, gives the entries that aren't listed, and all change sign in the inverted crystal.", "A powder's d is Kurtz and Perry's root mean square over orientations, which ignores phase matching. The largest d is a size, without its sign.", "The values leave out spin–orbit coupling.", "The remaining notes are on the crystal's structure and ground state.", "The gap in r²SCAN+rVV10 is typically 20 to 30% too narrow, by our tests."], "values": {"powder_d_pm_per_V": 3.38, "largest_d_with_pump_and_harmonic_polarised_alike_pm_per_V": 5.42, "light_polarised_for_that_d": "at θ = 29° from z and φ = 0° from x", "d_pm_per_V": {"d33": 4.07, "d11": 3.72, "d32": 2.27, "d13": 1.81, "d31": 0.43, "d12": -0.01}, "refractive_indices_for_light_polarised": {"at θ = 63° from z and φ = 180° from x": 2.05, "at θ = 27° from z and φ = 0° from x": 2.236, "along b": 2.578}, "miller_ratio_pm_per_V": 0.043}, "structure": {"cell": {"a": 11.356, "b": 5.985, "c": 6.254, "beta": 122.02}, "sites": [["Si", "4b", 0, 0.2455, 0], ["Te", "2a", 0.3642, 0, 0.6309], ["Se", "2a", 0.1269, 0, 0.9208], ["Se", "2a", 0.6197, 0, 0.3191], ["Se", "2a", 0.88, 0, 0.0957]], "relaxed_in": "r²SCAN+rVV10", "starting_structure": "a calculated one from the Open Quantum Materials Database"}, "ground_state": {"method": "r²SCAN+rVV10", "program": "dft", "energy_above_hull_meV_per_atom": 31, "magnetic_order": "none"}, "notes_on_the_results": {"notes": ["Miller's ratio is the powder's d over the cube of the mean linear susceptibility. The run bounds its own numerical error at 0.01 pm/V in an entry of d."]}, "run_times": {"this_property": ["r²SCAN DFPT Raman tensors and χ⁽²⁾ with their ground state (6 atoms, 4×4×4 k-mesh, 6×6×6 k-mesh for the density and further k-points of its own for the field's response): 92 s on 16 vCPUs (AMD EPYC)."]}}